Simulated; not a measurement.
{"material": "amorphous Al₀.₇Sc₀.₃O₁.₅ on monolayer MoTe₂", "family": "amorphous insulators on monolayer channels", "design": {"channel": "MoTe2", "host": "Al", "guest": "Sc", "share": 0.3, "nitrogen": 0}, "what": "one periodic stack of amorphous Al₀.₇Sc₀.₃O₁.₅ and monolayer MoTe₂, with two interfaces", "formula": "Al45Mo12Sc19H8O100Te24", "method": "A stack is periodic, with one perfect trigonal prismatic sheet of 12 formula units between the two faces of a film of the insulator. The film was melted and quenched alone by the learned potential PET-MAD, with every mass set to 25 u, and four hydrogens on each face, which extra anions balance (two H₂O in an oxide). Restraints kept it within 21 Å, the anions apart, and each hydrogen on an anion near its face. That potential, with D3's dispersion, laid the sheet on the film and set the stack's height. Then r²SCAN+rVV10 relaxed its atoms for up to about eight steps at Γ, and r²SCAN at one other k-point lined up the sheet and the film's middle by the potentials at their atoms. The insulator's edges are medians over 6 cells of the glass alone, which PET-MAD quenched and r²SCAN relaxed. They are from PBE0 with 1/ε∞ of exact exchange, in one snapshot of PET-MAD's zero-point and 300 K vibrations. The sheet is cut from the 2H crystal, as r²SCAN+rVV10 relaxes that. Its edges are the free sheet's in HSE06, each moved as spin–orbit coupling moves r²SCAN's. The code is our DFT code, but for the crystal, the spin–orbit shifts and the glass's ε∞, which are VASP's.", "check_against_measurements": {"summary": "This method failed its check, against 20 barriers for holes by photoemission on MoS₂ and WS₂ of one or more layers. A change of insulator was 1.31 eV off (root mean square), where 0.5 was allowed and predicting no change gives 1.28. The values were 1.0 eV off, and the worst, one each of TiO₂ and ZnO, 2.5 eV. Three changes of channel on silica were 0.95 eV off, against 0.57. Six conduction edges by internal photoemission were from 0.4 eV too low to 1.4 eV too high. These figures are from before hydrogen was tethered to the anions in the melt. The channel's gap, which the barrier for electrons subtracts, is unchecked, as are the density, the permittivity and the bonds.", "properties": {}}, "caveats": ["The barriers rest on the dipoles of the film's faces, which the potential and the assumed amount of hydrogen set, and the standard errors leave that out. The potential feels no long-range field, and nothing keeps a film unpolarised. So a stack's barriers are for the film's middle, between faces whose own can differ by 2 eV. An insulator that is grown on a sheet may meet it quite differently, and its screening of the sheet's gap isn't included.", "A stack has a gap if r²SCAN gives it over 0.3 eV at its one k-point. The others are averaged in, and the mean is unsound if they are the majority.", "By our own rule, a cell is partly crystallised if its cations' strongest Bragg peak is over half a perfect crystal's. Glassy ones have 0.15 to 0.4 of it, and some lie between.", "The hybrid's gaps of these glasses can miss those of real films by about 2 eV either way. Silica's is 9.9 eV against a measured 8.9 (Afanas'ev and Stesmans, 2000).", "The quick quench leaves defects in some films, such as molecules of water, or silicon with under four anions."], "this_stack": {"electron_barrier_ev": 2.764, "hole_barrier_ev": 2.639, "r2scan_gap_at_one_k_point_ev": 1.516}, "mean_of_all_stacks": {"electron_barrier_ev": 1.855, "hole_barrier_ev": 3.55, "percent_with_a_gap": 100.0}, "partly_crystallised": false, "strongest_bragg_peak_of_the_cations": 0.186, "closest_pair_across_without_hydrogen": {"atoms": "Te–O", "angstrom": 3.16}, "hydrogens_on_no_anion": 0, "quench_ps": 15.0, "structure_from_learned_potential": {"lattice_angstrom": [[12.271, 0.0, 0.0], [-6.135, 10.627, 0.0], [0.0, 0.0, 26.689]], "sites_fractional": [["Mo", 0.1798, 0.682, 0.0698], ["Te", 0.8449, 0.3463, 0.003], ["Te", 0.8458, 0.348, 0.1383], ["Mo", 0.3464, 0.0141, 0.0709], ["Te", 0.0123, 0.6811, 0.0029], ["Te", 0.0136, 0.6813, 0.1375], ["Mo", 0.183, 0.1812, 0.0717], ["Te", 0.8456, 0.8478, 0.0035], ["Te", 0.846, 0.8465, 0.1382], ["Mo", 0.3452, 0.5129, 0.0705], ["Te", 0.015, 0.1807, 0.0066], ["Te", 0.0126, 0.1806, 0.1372], ["Mo", 0.5132, 0.8482, 0.071], ["Te", 0.1789, 0.5135, 0.0031], ["Te", 0.1775, 0.5151, 0.1367], ["Mo", 0.5123, 0.3477, 0.071], ["Te", 0.1804, 0.0145, 0.0036], ["Te", 0.18, 0.013, 0.1385], ["Mo", 0.6794, 0.6809, 0.0709], ["Te", 0.3461, 0.3467, 0.0031], ["Te", 0.3472, 0.3487, 0.1388], ["Mo", 0.8436, 0.0123, 0.0717], ["Te", 0.5121, 0.68, 0.0035], ["Te", 0.5125, 0.6806, 0.1376], ["Mo", 0.6799, 0.1807, 0.0712], ["Te", 0.3476, 0.8486, 0.0031], ["Te", 0.3454, 0.8466, 0.138], ["Mo", 0.8468, 0.5139, 0.0707], ["Te", 0.5134, 0.1811, 0.0037], ["Te", 0.5125, 0.1808, 0.1381], ["Mo", 0.013, 0.8482, 0.0707], ["Te", 0.6799, 0.5141, 0.004], ["Te", 0.68, 0.5141, 0.1377], ["Mo", 0.0114, 0.3486, 0.0707], ["Te", 0.6798, 0.0142, 0.0035], ["Te", 0.6782, 0.014, 0.1392], ["Sc", 0.1202, 0.5136, 0.7766], ["O", 0.4175, 0.9372, 0.7617], ["Al", 0.4669, 0.5461, 0.67], ["O", 0.0002, 0.8011, 0.7942], ["Al", 0.6279, 0.8464, 0.7767], ["Al", 0.2448, 0.4842, 0.4021], ["O", 0.8847, 0.1581, 0.3215], ["Al", 0.9428, 0.8598, 0.5103], ["O", 0.6254, 0.8135, 0.4261], ["O", 0.2186, 0.4792, 0.3353], ["O", 0.1323, 0.7545, 0.5041], ["O", 0.4458, 0.4028, 0.6415], ["O", 0.9622, 0.9805, 0.3574], ["O", 0.4206, 0.5711, 0.4013], ["O", 0.7048, 0.2282, 0.3158], ["Sc", 0.8697, 0.3686, 0.8159], ["Al", 0.618, 0.3729, 0.8403], ["Sc", 0.0942, 0.6169, 0.3551], ["O", 0.7439, 0.8013, 0.7574], ["O", 0.4382, 0.7486, 0.5981], ["O", 0.0484, 0.396, 0.8342], ["Al", 0.8531, 0.0277, 0.3625], ["O", 0.4708, 0.2027, 0.5305], ["Al", 0.8482, 0.3933, 0.6061], ["Al", 0.906, 0.8651, 0.7823], ["O", 0.7807, 0.0913, 0.5264], ["O", 0.7172, 0.4268, 0.3663], ["O", 0.6851, 0.9536, 0.6185], ["O", 0.631, 0.4789, 0.5533], ["O", 0.9726, 0.5462, 0.7912], ["O", 0.0708, 0.4139, 0.7098], ["O", 0.1632, 0.7148, 0.6134], ["O", 0.9894, 0.7873, 0.6222], ["Al", 0.9423, 0.2597, 0.4292], ["O", 0.0282, 0.141, 0.4956], ["Al", 0.0521, 0.7025, 0.7706], ["O", 0.4586, 0.26, 0.8194], ["Al", 0.1707, 0.8849, 0.4681], ["Al", 0.2762, 0.3197, 0.6213], ["O", 0.7012, 0.9282, 0.3373], ["O", 0.8912, 0.1409, 0.8014], ["O", 0.6277, 0.3871, 0.7045], ["O", 0.5327, 0.3903, 0.8945], ["Al", 0.4184, 0.8418, 0.3143], ["O", 0.8846, 0.5435, 0.6249], ["O", 0.7007, 0.6514, 0.461], ["O", 0.5843, 0.1604, 0.7383], ["Al", 0.6571, 0.5218, 0.74], ["Sc", 0.0421, 0.3242, 0.3238], ["Al", 0.6501, 0.9777, 0.5563], ["Al", 0.4317, 0.4936, 0.4577], ["O", 0.1199, 0.3144, 0.2541], ["Al", 0.1143, 0.1497, 0.5547], ["O", 0.8402, 0.3218, 0.7434], ["O", 0.2602, 0.4111, 0.4595], ["Sc", 0.6887, 0.0532, 0.2962], ["O", 0.622, 0.9203, 0.7198], ["O", 0.2551, 0.7153, 0.307], ["Al", 0.8206, 0.0234, 0.8465], ["O", 0.9891, 0.5123, 0.5345], ["Al", 0.162, 0.2423, 0.4559], ["Sc", 0.0823, 0.2552, 0.8387], ["Al", 0.9574, 0.1307, 0.7458], ["O", 0.6681, 0.9282, 0.8316], ["Al", 0.5463, 0.0102, 0.7205], ["O", 0.8929, 0.1477, 0.6886], ["O", 0.5011, 0.9806, 0.6577], ["O", 0.1617, 0.5688, 0.4163], ["O", 0.1154, 0.246, 0.7618], ["O", 0.1686, 0.3129, 0.5756], ["O", 0.0855, 0.3009, 0.3986], ["O", 0.8798, 0.703, 0.531], ["O", 0.0601, 0.9654, 0.5539], ["O", 0.3055, 0.4939, 0.6583], ["O", 0.4954, 0.6124, 0.5057], ["Sc", 0.0728, 0.3909, 0.5546], ["Sc", 0.4885, 0.8464, 0.4427], ["Al", 0.5414, 0.1175, 0.5031], ["Al", 0.9142, 0.6629, 0.6667], ["Sc", 0.1771, 0.1116, 0.7205], ["O", 0.0474, 0.7201, 0.7054], ["O", 0.4637, 0.3671, 0.4493], ["O", 0.2395, 0.5655, 0.5529], ["O", 0.4399, 0.1623, 0.4102], ["Al", 0.4195, 0.6902, 0.535], ["O", 0.9751, 0.3647, 0.6175], ["Al", 0.5941, 0.3284, 0.5664], ["Sc", 0.8329, 0.3712, 0.4887], ["O", 0.1243, 0.9902, 0.666], ["O", 0.657, 0.2364, 0.4673], ["Sc", 0.0969, 0.9812, 0.3899], ["O", 0.7701, 0.4869, 0.463], ["Al", 0.7042, 0.297, 0.7124], ["O", 0.2051, 0.7055, 0.7758], ["O", 0.2221, 0.0243, 0.7789], ["O", 0.5302, 0.2304, 0.6233], ["O", 0.9247, 0.1309, 0.8914], ["O", 0.8558, 0.0909, 0.4245], ["O", 0.373, 0.7466, 0.6894], ["O", 0.256, 0.1764, 0.5956], ["Sc", 0.6039, 0.3359, 0.4251], ["O", 0.9688, 0.4412, 0.323], ["O", 0.4395, 0.4941, 0.8352], ["O", 0.2762, 0.4966, 0.7601], ["Al", 0.3117, 0.6058, 0.2969], ["Sc", 0.41, 0.1126, 0.7733], ["O", 0.2834, 0.0306, 0.4912], ["Al", 0.9198, 0.309, 0.6833], ["Sc", 0.0109, 0.6708, 0.5662], ["O", 0.8587, 0.3302, 0.4092], ["O", 0.4679, 0.7243, 0.7811], ["O", 0.5158, 0.967, 0.2759], ["Al", 0.8634, 0.0478, 0.4882], ["Al", 0.3893, 0.342, 0.8533], ["O", 0.5174, 0.5357, 0.7327], ["O", 0.3145, 0.9943, 0.5979], ["O", 0.2308, 0.2606, 0.8662], ["O", 0.5548, 0.0487, 0.5594], ["Al", 0.4818, 0.295, 0.6714], ["Al", 0.5318, 0.8364, 0.6535], ["Sc", 0.1656, 0.6168, 0.4892], ["O", 0.5785, 0.8408, 0.5181], ["Sc", 0.7992, 0.6132, 0.3943], ["O", 0.3724, 0.184, 0.7125], ["Al", 0.3602, 0.774, 0.7536], ["O", 0.5831, 0.7098, 0.6637], ["Al", 0.7367, 0.5737, 0.5081], ["O", 0.983, 0.003, 0.7466], ["O", 0.979, 0.0769, 0.6021], ["Al", 0.3417, 0.1914, 0.455], ["Al", 0.3936, 0.0018, 0.4082], ["Sc", 0.268, 0.6367, 0.6285], ["O", 0.74, 0.3324, 0.5574], ["O", 0.4708, 0.9908, 0.4627], ["O", 0.6887, 0.4993, 0.7995], ["O", 0.8835, 0.9151, 0.8438], ["O", 0.0296, 0.8876, 0.4548], ["O", 0.7186, 0.3178, 0.853], ["Al", 0.3028, 0.1006, 0.552], ["Al", 0.8168, 0.3665, 0.3518], ["O", 0.8162, 0.8873, 0.5005], ["O", 0.851, 0.8912, 0.6565], ["O", 0.3025, 0.533, 0.2396], ["Al", 0.7349, 0.767, 0.6907], ["O", 0.7705, 0.287, 0.6565], ["Al", 0.6523, 0.7582, 0.4833], ["Al", 0.1956, 0.3803, 0.7129], ["O", 0.2525, 0.2118, 0.5051], ["O", 0.2085, 0.1581, 0.4136], ["Al", 0.0019, 0.9428, 0.6206], ["O", 0.9761, 0.6654, 0.375], ["O", 0.4647, 0.7231, 0.3106], ["O", 0.2275, 0.9126, 0.4049], ["O", 0.4388, 0.9047, 0.3751], ["O", 0.9784, 0.3278, 0.4888], ["O", 0.2005, 0.2611, 0.6787], ["O", 0.7074, 0.6642, 0.3518], ["Al", 0.4292, 0.5625, 0.7824], ["O", 0.3498, 0.7239, 0.4828], ["Al", 0.8447, 0.0306, 0.639], ["Sc", 0.5941, 0.7237, 0.3606], ["O", 0.7747, 0.6448, 0.6979], ["Sc", 0.1785, 0.8623, 0.65], ["Al", 0.4751, 0.0639, 0.6114], ["H", 0.197, 0.3954, 0.2425], ["H", 0.3738, 0.5707, 0.2175], ["H", 0.6303, 0.2327, 0.3085], ["H", 0.0791, 0.2603, 0.2256], ["H", 0.9349, 0.116, 0.926], ["H", 0.5635, 0.4744, 0.9068], ["H", 0.1499, 0.9467, 0.7917], ["H", 0.9389, 0.9143, 0.869]]}, "structure_after_r2scan": {"lattice_angstrom": [[12.271, 0.0, 0.0], [-6.135, 10.627, 0.0], [0.0, 0.0, 26.689]], "sites_fractional": [["Mo", 0.1998, 0.7165, 0.0692], ["Te", 0.8502, 0.382, 0.9991], ["Te", 0.8513, 0.383, 0.1402], ["Mo", 0.3365, 0.0339, 0.0699], ["Te", 0.0181, 0.7164, 0.0079], ["Te", 0.0185, 0.716, 0.1313], ["Mo", 0.2014, 0.2151, 0.07], ["Te", 0.8504, 0.8821, 0.0002], ["Te", 0.8513, 0.8819, 0.1406], ["Mo", 0.3347, 0.533, 0.0701], ["Te", 0.0196, 0.2167, 0.0104], ["Te", 0.0185, 0.2164, 0.1306], ["Mo", 0.5179, 0.8974, 0.0707], ["Te", 0.1845, 0.5491, 0.9991], ["Te", 0.1824, 0.5502, 0.1394], ["Mo", 0.5186, 0.3967, 0.0695], ["Te", 0.185, 0.0488, 0.9994], ["Te", 0.1849, 0.0483, 0.1404], ["Mo", 0.6988, 0.716, 0.0705], ["Te", 0.3515, 0.3824, 0.9996], ["Te", 0.3526, 0.3816, 0.1396], ["Mo", 0.8354, 0.0333, 0.0706], ["Te", 0.5169, 0.7154, 0.0087], ["Te", 0.5164, 0.7145, 0.132], ["Mo", 0.6998, 0.2158, 0.0701], ["Te", 0.353, 0.8834, 0.9997], ["Te", 0.3501, 0.8816, 0.1405], ["Mo", 0.8369, 0.5344, 0.0698], ["Te", 0.5182, 0.2151, 0.0078], ["Te", 0.518, 0.2155, 0.1316], ["Mo", 0.018, 0.8977, 0.07], ["Te", 0.6855, 0.5506, 0.0002], ["Te", 0.6846, 0.5486, 0.14], ["Mo", 0.017, 0.3988, 0.0696], ["Te", 0.6842, 0.0486, 0.0002], ["Te", 0.6848, 0.0496, 0.141], ["Sc", 0.1179, 0.5062, 0.7769], ["O", 0.4158, 0.9298, 0.7614], ["Al", 0.4656, 0.5392, 0.67], ["O", 0.0001, 0.7951, 0.7941], ["Al", 0.6275, 0.8409, 0.7775], ["Al", 0.2408, 0.4731, 0.4017], ["O", 0.8842, 0.1501, 0.3222], ["Al", 0.9408, 0.8518, 0.5104], ["O", 0.6237, 0.8058, 0.4258], ["O", 0.2164, 0.4727, 0.3347], ["O", 0.1289, 0.7455, 0.5038], ["O", 0.4452, 0.3959, 0.6419], ["O", 0.9593, 0.9701, 0.3581], ["O", 0.4171, 0.5606, 0.4011], ["O", 0.7037, 0.2206, 0.3157], ["Sc", 0.8682, 0.3645, 0.8174], ["Al", 0.6162, 0.3657, 0.8412], ["Sc", 0.0934, 0.6069, 0.3541], ["O", 0.7433, 0.7958, 0.7581], ["O", 0.4371, 0.7415, 0.5982], ["O", 0.0456, 0.3883, 0.8346], ["Al", 0.8516, 0.0191, 0.3629], ["O", 0.4701, 0.1956, 0.5303], ["Al", 0.8472, 0.3857, 0.6064], ["Al", 0.9055, 0.8589, 0.7826], ["O", 0.7791, 0.0836, 0.5264], ["O", 0.7159, 0.4192, 0.3659], ["O", 0.6834, 0.9465, 0.6187], ["O", 0.6284, 0.4706, 0.5523], ["O", 0.9726, 0.5413, 0.7923], ["O", 0.0697, 0.4078, 0.7095], ["O", 0.1616, 0.7074, 0.6132], ["O", 0.9874, 0.7792, 0.6222], ["Al", 0.9425, 0.2538, 0.4281], ["O", 0.0273, 0.1344, 0.4967], ["Al", 0.0522, 0.6965, 0.7705], ["O", 0.4571, 0.2527, 0.8203], ["Al", 0.1695, 0.8771, 0.4681], ["Al", 0.2753, 0.3132, 0.6217], ["O", 0.7003, 0.92, 0.3371], ["O", 0.8915, 0.1315, 0.8029], ["O", 0.6268, 0.3799, 0.7051], ["O", 0.5327, 0.3889, 0.8945], ["Al", 0.4176, 0.8333, 0.3141], ["O", 0.8836, 0.5358, 0.6253], ["O", 0.6978, 0.6433, 0.4606], ["O", 0.5841, 0.1539, 0.7392], ["Al", 0.6557, 0.5143, 0.7405], ["Sc", 0.0411, 0.3162, 0.3225], ["Al", 0.6484, 0.9701, 0.5564], ["Al", 0.4293, 0.4854, 0.4577], ["O", 0.1225, 0.3046, 0.2539], ["Al", 0.1116, 0.1409, 0.5562], ["O", 0.8404, 0.3163, 0.7447], ["O", 0.2577, 0.4026, 0.46], ["Sc", 0.6875, 0.0456, 0.2966], ["O", 0.6203, 0.9135, 0.7204], ["O", 0.2543, 0.7073, 0.3059], ["Al", 0.8206, 0.0158, 0.8484], ["O", 0.9867, 0.5029, 0.5352], ["Al", 0.1621, 0.2343, 0.458], ["Sc", 0.0802, 0.2479, 0.8398], ["Al", 0.9567, 0.1242, 0.7468], ["O", 0.6682, 0.9208, 0.8329], ["Al", 0.5454, 0.004, 0.7207], ["O", 0.8914, 0.1405, 0.6896], ["O", 0.4986, 0.9735, 0.6581], ["O", 0.1598, 0.56, 0.4161], ["O", 0.1142, 0.2411, 0.7625], ["O", 0.1676, 0.3056, 0.5758], ["O", 0.0855, 0.2958, 0.3975], ["O", 0.8774, 0.6947, 0.5306], ["O", 0.0564, 0.9572, 0.5545], ["O", 0.3041, 0.4861, 0.6576], ["O", 0.4922, 0.605, 0.5052], ["Sc", 0.0708, 0.3823, 0.5544], ["Sc", 0.4866, 0.8379, 0.4425], ["Al", 0.5396, 0.1094, 0.5031], ["Al", 0.9126, 0.6552, 0.667], ["Sc", 0.1763, 0.1043, 0.7205], ["O", 0.0462, 0.7119, 0.7053], ["O", 0.4614, 0.3588, 0.4493], ["O", 0.2385, 0.5584, 0.553], ["O", 0.438, 0.1541, 0.4102], ["Al", 0.417, 0.6828, 0.5351], ["O", 0.9734, 0.3562, 0.6176], ["Al", 0.5931, 0.3211, 0.5663], ["Sc", 0.8318, 0.3634, 0.4884], ["O", 0.1225, 0.9815, 0.6663], ["O", 0.6551, 0.2291, 0.4675], ["Sc", 0.0961, 0.9746, 0.3903], ["O", 0.7687, 0.4796, 0.4624], ["Al", 0.7042, 0.2909, 0.7136], ["O", 0.2044, 0.6985, 0.7758], ["O", 0.2217, 0.0165, 0.7791], ["O", 0.529, 0.2232, 0.6233], ["O", 0.9253, 0.1236, 0.8931], ["O", 0.8566, 0.0847, 0.4245], ["O", 0.3718, 0.7391, 0.6892], ["O", 0.2538, 0.1686, 0.5966], ["Sc", 0.6023, 0.328, 0.4247], ["O", 0.9666, 0.4319, 0.3222], ["O", 0.4352, 0.4855, 0.8347], ["O", 0.2754, 0.4915, 0.7594], ["Al", 0.3113, 0.5983, 0.2962], ["Sc", 0.4093, 0.1054, 0.7737], ["O", 0.2824, 0.0225, 0.4913], ["Al", 0.9187, 0.3022, 0.6836], ["Sc", 0.0091, 0.6626, 0.5664], ["O", 0.8568, 0.3223, 0.4087], ["O", 0.4674, 0.7181, 0.7813], ["O", 0.516, 0.9582, 0.2759], ["Al", 0.8626, 0.0411, 0.4882], ["Al", 0.3872, 0.3345, 0.8537], ["O", 0.5161, 0.5283, 0.7328], ["O", 0.313, 0.9881, 0.5979], ["O", 0.229, 0.2527, 0.8673], ["O", 0.5526, 0.0404, 0.5594], ["Al", 0.4815, 0.2882, 0.6715], ["Al", 0.5302, 0.8291, 0.6539], ["Sc", 0.1635, 0.608, 0.489], ["O", 0.5765, 0.8334, 0.5178], ["Sc", 0.7995, 0.6054, 0.3943], ["O", 0.3722, 0.1771, 0.7128], ["Al", 0.3591, 0.7665, 0.7535], ["O", 0.5814, 0.7032, 0.6644], ["Al", 0.7343, 0.5661, 0.5075], ["O", 0.9835, 0.9971, 0.7471], ["O", 0.9778, 0.07, 0.6034], ["Al", 0.3409, 0.183, 0.4553], ["Al", 0.3925, 0.9938, 0.4078], ["Sc", 0.2664, 0.6292, 0.6285], ["O", 0.739, 0.3251, 0.5576], ["O", 0.4707, 0.984, 0.4622], ["O", 0.6875, 0.491, 0.7998], ["O", 0.8844, 0.9086, 0.8443], ["O", 0.0281, 0.8796, 0.455], ["O", 0.7171, 0.3116, 0.8549], ["Al", 0.3019, 0.0959, 0.5519], ["Al", 0.8155, 0.3592, 0.3514], ["O", 0.8148, 0.88, 0.5], ["O", 0.849, 0.8836, 0.6572], ["O", 0.3061, 0.525, 0.2393], ["Al", 0.7329, 0.7594, 0.6914], ["O", 0.7701, 0.2814, 0.6575], ["Al", 0.6506, 0.7508, 0.483], ["Al", 0.1938, 0.3732, 0.7133], ["O", 0.2524, 0.2027, 0.5063], ["O", 0.2064, 0.1508, 0.4146], ["Al", 0.9991, 0.9344, 0.6212], ["O", 0.9753, 0.6545, 0.3747], ["O", 0.4639, 0.7148, 0.3108], ["O", 0.2261, 0.9052, 0.4049], ["O", 0.437, 0.8965, 0.3747], ["O", 0.9784, 0.3216, 0.4878], ["O", 0.1997, 0.2543, 0.6793], ["O", 0.7083, 0.6569, 0.3516], ["Al", 0.4278, 0.5561, 0.7822], ["O", 0.3472, 0.7174, 0.4831], ["Al", 0.8428, 0.0233, 0.6399], ["Sc", 0.5933, 0.7146, 0.3605], ["O", 0.7736, 0.6379, 0.6987], ["Sc", 0.178, 0.8554, 0.6497], ["Al", 0.4736, 0.0567, 0.6114], ["H", 0.2013, 0.3856, 0.2436], ["H", 0.3842, 0.558, 0.2212], ["H", 0.6294, 0.2256, 0.3083], ["H", 0.0796, 0.2587, 0.2238], ["H", 0.9385, 0.1179, 0.9283], ["H", 0.5624, 0.4757, 0.903], ["H", 0.1482, 0.9391, 0.7911], ["H", 0.9434, 0.9118, 0.8688]]}, "definitions": "The barrier for holes is the channel's valence edge less the insulator's, and that for electrons is the insulator's conduction edge less the channel's. By our own rule, the glass's valence edge passes over one filled level for every 20 anions, which in oxides usually puts it 0.2 to 0.7 eV under the highest, and with nitrogen can put it further. Its conduction edge passes over up to as many empty levels that are spread over fewer than ten atoms.", "run_times": ["r²SCAN and HSE06 on the channel in our DFT code, 2 runs (3 to 12 atoms): 17 to 235 s each on 16 vCPUs (AMD EPYC, Intel Xeon).", "melt, quench and vibrations of the glass with PET-MAD, 6 runs (115 atoms): 1,125 to 2,298 s each on 4 vCPUs (AMD EPYC, Intel Xeon).", "r²SCAN relaxation of the glass in our DFT code, 6 runs (115 atoms): 76 to 217 s each on 16 vCPUs (AMD EPYC, Intel Xeon).", "levels of the glass in our DFT code, once with HSE06 and twice with dielectric-dependent PBE0, 6 runs (115 atoms): 185 to 466 s each on 16 vCPUs (AMD EPYC, Intel Xeon).", "melt and quench of the film with PET-MAD, 16 runs (172 atoms): 2,615 to 3,579 s each on 4 vCPUs (AMD EPYC).", "relaxation of the sheet on the film with PET-MAD and D3, 16 runs (208 atoms): 387 to 1,013 s each on 4 vCPUs (AMD EPYC, Intel Xeon).", "r²SCAN+rVV10 relaxation of the stack in our DFT code, 16 runs (208 atoms): 104 to 449 s each on 16 vCPUs (AMD EPYC, Intel Xeon)."]}